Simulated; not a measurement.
{"formula": "Cu3SiTe4", "space_group": "I-42m", "property": "relaxed structure and formation energy", "method": {"name": "r²SCAN+rVV10", "program": "dft", "known_error": "On compounds with a large volume per atom in our tests, it missed measured formation enthalpies by 0.06 eV per atom and volumes by 1.7% on average. Its competing phases and elements may have used any of our builds. Put on one zero, their energies agreed within 0.13 meV per atom in nine of ten, but about one magnetic run in fifty ended in another state."}, "notes": ["A learned potential took the relaxation's first steps, and DFT finished it. No distortion of lower symmetry was looked for, except any that an order of spins or orbitals brings, so the crystal may be unstable against one.", "The values with spin–orbit coupling rest on a further run, with no atom moved. All the others leave it out.", "The hull is built from a list of measured and predicted phases of these elements, in the same method. Most of those were relaxed by a learned potential and then loosely by DFT, which in a few left the potential's cell as it was.", "In our tests the cohesive energies of 22 transition metals missed by 0.4 eV per atom on average, and a compound carries its elements' errors in proportion.", "The states at the Fermi level are averaged over about 0.1 eV.", "A label such as Cu1 counts that element's sites, in the structure's order.", "The formation energy is relative to fcc Cu, diamond Si and trigonal Te.", "Our list of phases has no other structure of this formula, so none was compared."], "values": {"formation_energy_eV_per_atom": -0.115, "energy_above_hull_meV_per_atom": 0, "cohesive_energy_eV_per_atom": 3.52, "band_gap_eV": 0.0, "states_at_fermi_level_per_eV_per_atom": 0.48, "unenhanced_sommerfeld_coefficient_mJ_per_K2_per_mol_of_atoms": 1.12, "density_g_per_cm3": 5.99, "volume_Å3_per_atom": 25.25, "magnetic_order": "none", "formation_energy_with_spin_orbit_eV_per_atom": -0.108, "band_gap_with_spin_orbit_eV": 0.0, "states_at_fermi_level_with_spin_orbit_per_eV_per_atom": 0.47, "dimensions_of_bonding": 3, "is_polar": false, "nearest_neighbours_Å": {"Cu–Te": 2.53, "Si–Te": 2.56}, "neighbours": {"Cu1": "4 Te at 2.55 Å [CuTe₄ tetrahedron]", "Cu2": "4 Te at 2.53 Å [CuTe₄ tetrahedron]", "Si": "4 Te at 2.56 Å [SiTe₄ tetrahedron]", "Te": "3 Cu (2 at 2.53 and 1 at 2.55 Å) and 1 Si at 2.56 Å"}, "lowest_mixture_of_other_formulas": [{"formula": "Cu5Si2Te7", "space_group": "C2", "share_of_atoms": 0.875, "formation_energy_eV_per_atom": -0.112, "structure_is_by_analogy": true}, {"formula": "CuTe", "space_group": "Pmmn", "share_of_atoms": 0.125, "formation_energy_eV_per_atom": -0.069, "structure_is_from": "the Materials Project"}], "energy_above_that_mixture_meV_per_atom": -9}, "structure": {"cell": {"a": 5.86, "c": 11.764}, "sites": [["Cu", "2a", 0, 0, 0], ["Cu", "4d", 0, 0.5, 0.25], ["Si", "2b", 0, 0, 0.5], ["Te", "8i", 0.2494, 0.2494, 0.1266]], "relaxed_in": "r²SCAN+rVV10", "before_relaxation": {"source": "a calculated one from the Alexandria database", "space_group": "I-42m", "cell": {"a": 5.934, "c": 11.951}, "sites": [["Cu", "2a", 0, 0, 0], ["Cu", "4d", 0, 0.5, 0.25], ["Si", "2b", 0, 0, 0.5], ["Te", "8i", 0.2497, 0.2497, 0.1264]]}}, "notes_on_the_results": {"notes": ["Through its 4 Te, each Cu shares corners with 8 Cu (Cu–Te–Cu 110°) and 4 Si. Through its 4 Te, Si shares corners with 12 Cu.", "The relaxed crystal is itself among the listed phases, one from Alexandria.", "No lower state came from starting with parallel or opposed spins."]}, "run_times": {"relaxation_and_ground_state": ["The learned potential PET-MAD, first guess at the structure, which DFT may not use (8 atoms): 11 s on 4 vCPUs (Intel Xeon).", "r²SCAN+rVV10 single point, 12 runs: from 7 s (8 atoms, 144 k-points, light settings) to 1.7 min (16 atoms, 108 k-points, spin-polarised, light settings) on 4 vCPUs, summing to 5.3 min.", "r²SCAN+rVV10 relaxation (8 atoms, 200 k-points, 5 steps): 26 s on 4 vCPUs (Intel Xeon Platinum 8488C).", "r²SCAN+rVV10 single point with band energies (8 atoms, 245 k-points, bands at 105 k-points): 58 s on 4 vCPUs (Intel Xeon Platinum 8488C).", "r²SCAN+rVV10 single point with density of states (8 atoms, 5×5×5 k-mesh, 10×10×10 k-mesh for the density of states): 16 s on 4 vCPUs (AMD EPYC 9R45).", "r²SCAN+rVV10+SOC single point with density of states (8 atoms, 5×5×5 k-mesh, 10×10×10 k-mesh for the density of states): 4 s on one H100 GPU.", "Together these used 29 vCPU-minutes and 4 s of an H100."]}}